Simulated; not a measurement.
{"material": "amorphous SiO₂/largely crystalline HfO₂ with an oxide layer of 50% Eu and 50% La", "family": "dipole layers between amorphous silica and largely crystalline hafnia", "design": {"dopant": "La", "codopant": "Eu", "share": 50}, "added_cations_1e14_per_cm2": {"Eu": 3.63, "La": 3.63}, "method": "Learned potentials made this structure. NEP89 quenched the two films, and PET-MAD relaxed them, and then, with every mass set to 25 u, melted the middle of the stack at 5000 K, held it at 3200 K for 4.5 ps, cooled it to 1400 K in 9 ps and then to 100 K, and relaxed it. r²SCAN in VASP at 420 eV (PAW, Γ point, dipole correction) then relaxed it for up to 12 steps, towards 0.12 eV/Å. Atoms tagged 0 stayed where the potentials put them, and those tagged 2 moved as one body. A threshold shift is the vacuum step of a blank, which is the same stack with a layer of HfO₂, less this stack's. The learned potential is poor for open 4f shells, so it melted Y in place of Eu, and only the DFT relaxation tells the two apart. There Eu is trivalent, with its 4f electrons held in the core, so their levels are left out of the gap. Our DFT code has no PAW file of Eu, Gd or Yb with 4f in the core, so VASP calculated these cells. The undoped ones are our DFT code's.", "check_against_measurements": "This method missed its check: for six elements, differences between mean shifts were 0.32 V off, where 0.25 was allowed and predicting no change gives 0.44. That supports a large change's direction, and not its size. The other quantities are unchecked. No measured shift was compared for Eu.", "limits": "There is no silicon channel, gate metal or fixed charge, and the layer was put at the interface by hand. The potentials have no explicit long-range electrostatics. PET-MAD's energies favour large dipoles more than r²SCAN's do, so it probably exaggerates differences between layers. The slab's free faces can set its gap. The melt's height is fixed by an assumed volume for each oxide, which the added thickness mostly repeats.", "note": "This is one small glass. Its step scatters from glass to glass by 0.6 to 1.2 V, depending on the layer, so only the mean of many is a prediction. A state's shares are of its weight inside VASP's PAW spheres, and another division would give other shares.", "zero_of_the_shifts": "The blank only adds HfO₂ to HfO₂, which should shift nothing, yet its vacuum step lies 0.26 ± 0.05 V from that of the stack with no layer, for an unknown cause. So the zero of these shifts is unsure by about that much, and those from the blank were mostly more negative than the measured ones.", "threshold_shift_of_all_cells_V": {"mean": -0.536, "standard_error": 0.068, "cells": 127, "mean_from_the_stack_with_no_layer": -0.275}, "r2SCAN": {"vacuum_step_hafnia_less_silica_eV": -0.867, "slab_gap_eV": 4.516, "highest_filled_state_shares": {"O": 0.9, "Si": 0.0, "Hf": 0.02, "La": 0.0, "Eu": 0.08}, "lowest_empty_state_shares": {"O": 0.2, "Si": 0.03, "Hf": 0.36, "La": 0.29, "Eu": 0.12}, "threshold_shift_V": -0.813, "largest_force_left_eV_per_angstrom": 0.179, "dopants": {"Eu": {"effective_coordination_number": 4.91, "oxygen_bond_angstrom": 2.318, "share_of_its_oxygens_on_Si": 0.25, "share_of_its_oxygens_on_Hf": 0.69}, "La": {"effective_coordination_number": 5.45, "oxygen_bond_angstrom": 2.438, "share_of_its_oxygens_on_Si": 0.26, "share_of_its_oxygens_on_Hf": 0.74}}, "Si_O_Si_bridges": 44, "oxygens_on_one_Si": 8, "O_O_bonds": 0}, "structure_from_the_learned_potentials": {"cell_angstrom": [10.5, 10.5, 30.0], "elements": "O O Si O O Si O Si Si O O O Si O O O O O O O O O O Si O O O O O Si Si O Si Si O O O O Si O O O O Si Si O Si Si Si O O Si Si O Si O O O Si O O O Si O Si O O Si O O O Si O O Hf O O O Hf O Hf O O O O O O Hf O O Hf O O O O O Hf O Hf O Hf O Hf O Hf Hf O Hf Hf Hf O Hf O O Hf O O Hf O Hf O Hf O O O O O O O O Hf Hf O Hf O O O O Hf O Hf O O O O O O La O O La Eu La Eu O O O Eu O O O O Eu La", "tags": "10111001000001111011110001100110010111100010001010000010110100100001101012122121121112211211112112221122221222212121212211221221111211122221121211111111111111111111", "positions_angstrom": [[6.772, 7.24, 11.374], [4.267, 9.809, 8.97], [2.396, 2.912, 10.747], [9.947, 3.62, 13.679], [10.378, 0.029, 11.988], [1.011, 0.326, 6.923], [6.202, 9.382, 7.05], [8.696, 0.223, 12.239], [4.406, 6.244, 7.392], [1.91, 1.123, 5.821], [3.037, 5.492, 7.782], [6.726, 3.792, 5.362], [10.164, 8.204, 6.81], [1.187, 6.556, 10.052], [8.55, 0.204, 13.844], [5.472, 5.284, 12.377], [9.154, 3.993, 11.157], [7.624, 4.59, 7.78], [2.084, 9.57, 10.628], [7.785, 6.046, 13.541], [3.539, 3.67, 11.611], [2.869, 1.447, 10.19], [8.337, 10.475, 8.04], [10.288, 6.881, 9.352], [7.386, 8.302, 9.089], [1.916, 3.86, 9.528], [8.072, 9.523, 11.36], [5.408, 3.419, 7.644], [9.9, 5.67, 8.346], [1.203, 9.538, 11.975], [6.428, 6.561, 12.813], [10.489, 1.35, 7.628], [3.357, 1.663, 6.348], [1.467, 6.59, 11.63], [8.288, 2.269, 6.708], [1.061, 2.848, 11.743], [0.533, 5.463, 12.388], [3.14, 0.565, 17.873], [7.863, 8.094, 10.611], [9.252, 4.658, 5.858], [2.946, 2.609, 7.629], [0.332, 9.541, 6.197], [5.595, 7.579, 13.717], [2.288, 4.052, 7.958], [7.985, 3.82, 6.39], [8.599, 2.178, 9.344], [8.049, 2.915, 10.631], [4.647, 9.438, 7.429], [2.817, 10.451, 9.482], [0.233, 6.815, 6.175], [1.908, 10.267, 8.147], [6.268, 4.406, 8.633], [8.918, 1.454, 7.947], [4.84, 5.424, 6.026], [2.552, 9.38, 14.713], [10.433, 8.205, 8.424], [0.894, 7.974, 12.263], [6.701, 3.726, 10.086], [7.622, 9.087, 7.704], [9.231, 7.212, 10.526], [4.16, 0.255, 6.576], [5.475, 5.844, 8.6], [10.409, 3.953, 12.178], [4.175, 7.852, 7.182], [10.364, 5.351, 6.814], [8.543, 8.26, 6.651], [1.026, 4.237, 6.956], [3.884, 5.064, 12.429], [3.364, 5.081, 13.944], [4.233, 2.712, 5.432], [8.063, 1.681, 11.733], [5.255, 3.833, 6.047], [0.217, 5.954, 18.528], [6.672, 0.721, 24.578], [6.976, 2.48, 20.469], [6.676, 4.221, 24.588], [1.421, 0.719, 24.578], [9.814, 7.339, 16.101], [2.717, 9.462, 24.209], [2.388, 7.826, 15.016], [6.618, 5.798, 20.413], [9.443, 2.469, 22.818], [3.343, 3.337, 17.514], [3.328, 9.613, 20.193], [2.612, 2.455, 14.915], [9.114, 7.721, 24.63], [6.721, 5.968, 22.626], [4.094, 3.929, 19.282], [5.416, 4.096, 21.004], [6.717, 9.471, 22.62], [0.946, 5.975, 20.402], [0.222, 2.854, 18.87], [5.05, 5.816, 19.096], [5.573, 7.639, 20.939], [6.722, 2.478, 22.624], [0.076, 7.767, 21.012], [10.429, 4.185, 17.377], [1.469, 5.965, 22.626], [2.719, 2.465, 24.212], [6.673, 7.722, 24.579], [4.252, 7.846, 19.281], [8.242, 1.085, 19.884], [7.969, 9.468, 24.204], [4.189, 9.464, 22.818], [0.055, 0.719, 23.104], [7.97, 2.467, 24.208], [8.671, 4.725, 16.547], [7.97, 5.968, 24.211], [2.718, 5.963, 24.213], [0.054, 7.718, 23.105], [3.863, 7.715, 24.636], [4.385, 0.604, 19.387], [3.867, 4.213, 24.638], [5.017, 4.857, 16.07], [5.304, 7.715, 23.108], [0.598, 0.694, 20.768], [4.192, 5.966, 22.825], [3.077, 4.219, 15.725], [1.421, 7.715, 24.581], [0.058, 4.218, 23.108], [3.257, 2.173, 20.133], [1.361, 9.265, 20.381], [9.114, 0.716, 24.629], [9.441, 9.469, 22.813], [0.094, 2.443, 16.354], [3.862, 0.71, 24.631], [1.472, 2.475, 22.625], [7.714, 4.213, 19.778], [0.109, 4.227, 21.083], [5.704, 0.79, 20.977], [3.529, 1.103, 16.098], [5.308, 4.218, 23.112], [8.354, 9.394, 17.727], [1.335, 2.657, 20.507], [1.629, 10.35, 15.669], [4.194, 2.468, 22.825], [1.468, 9.466, 22.622], [9.117, 4.216, 24.632], [5.303, 0.716, 23.106], [7.779, 7.091, 19.354], [8.287, 7.474, 17.418], [1.425, 4.218, 24.586], [5.508, 9.466, 18.772], [9.442, 5.968, 22.822], [3.036, 6.298, 11.755], [6.692, 7.738, 16.378], [2.118, 10.012, 13.232], [9.863, 0.768, 18.062], [2.39, 4.55, 20.053], [5.432, 1.656, 15.945], [0.38, 1.53, 14.389], [6.65, 3.251, 16.838], [7.352, 9.406, 20.267], [4.755, 7.034, 15.59], [1.292, 5.132, 16.165], [2.387, 7.34, 19.924], [7.979, 1.531, 16.752], [1.342, 7.538, 17.12], [5.682, 2.473, 18.815], [3.558, 7.52, 17.441], [4.075, 9.886, 15.091], [0.678, 9.207, 18.527], [9.508, 5.709, 14.613], [6.965, 10.298, 15.757]]}, "structure_after_r2SCAN": {"cell_angstrom": [10.5, 10.5, 30.0], "elements": "O O Si O O Si O Si Si O O O Si O O O O O O O O O O Si O O O O O Si Si O Si Si O O O O Si O O O O Si Si O Si Si Si O O Si Si O Si O O O Si O O O Si O Si O O Si O O O Si O O Hf O O O Hf O Hf O O O O O O Hf O O Hf O O O O O Hf O Hf O Hf O Hf O Hf Hf O Hf Hf Hf O Hf O O Hf O O Hf O Hf O Hf O O O O O O O O Hf Hf O Hf O O O O Hf O Hf O O O O O O La O O La Eu La Eu O O O Eu O O O O Eu La", "tags": "10111001000001111011110001100110010111100010001010000010110100100001101012122121121112211211112112221122221222212121212211221221111211122221121211111111111111111111", "positions_angstrom": [[6.73, 7.141, 11.334], [4.267, 9.809, 8.97], [2.365, 2.866, 10.744], [9.98, 3.488, 13.694], [10.354, -0.056, 12.004], [1.011, 0.326, 6.923], [6.202, 9.382, 7.05], [8.671, 0.14, 12.252], [4.406, 6.244, 7.392], [1.91, 1.123, 5.821], [3.037, 5.492, 7.782], [6.726, 3.792, 5.362], [10.164, 8.204, 6.81], [1.184, 6.543, 10.052], [8.529, 0.105, 13.856], [5.401, 5.211, 12.422], [9.081, 3.926, 11.217], [7.624, 4.59, 7.78], [2.074, 9.554, 10.662], [7.718, 5.974, 13.522], [3.47, 3.587, 11.683], [2.864, 1.419, 10.179], [8.337, 10.475, 8.04], [10.288, 6.881, 9.352], [7.386, 8.302, 9.089], [1.942, 3.851, 9.53], [8.031, 9.431, 11.4], [5.408, 3.419, 7.644], [9.9, 5.67, 8.346], [1.185, 9.462, 12.011], [6.37, 6.5, 12.791], [10.489, 1.35, 7.628], [3.357, 1.663, 6.348], [1.429, 6.513, 11.64], [8.288, 2.269, 6.708], [0.992, 2.758, 11.663], [0.498, 5.361, 12.346], [3.186, 0.208, 17.943], [7.825, 8.027, 10.612], [9.252, 4.658, 5.858], [2.946, 2.609, 7.629], [0.332, 9.541, 6.197], [5.554, 7.545, 13.681], [2.288, 4.052, 7.958], [7.985, 3.82, 6.39], [8.599, 2.178, 9.344], [8.004, 2.854, 10.645], [4.647, 9.438, 7.429], [2.807, 10.421, 9.498], [0.233, 6.815, 6.175], [1.908, 10.267, 8.147], [6.268, 4.406, 8.633], [8.918, 1.454, 7.947], [4.84, 5.424, 6.026], [2.488, 9.244, 14.814], [10.433, 8.205, 8.424], [0.854, 7.898, 12.261], [6.672, 3.684, 10.074], [7.622, 9.087, 7.704], [9.211, 7.176, 10.513], [4.16, 0.255, 6.576], [5.475, 5.844, 8.6], [10.378, 3.852, 12.181], [4.175, 7.852, 7.182], [10.364, 5.351, 6.814], [8.543, 8.26, 6.651], [1.026, 4.237, 6.956], [3.817, 4.971, 12.508], [3.313, 4.97, 14.038], [4.233, 2.712, 5.432], [8.025, 1.582, 11.711], [5.255, 3.833, 6.047], [0.068, 5.607, 18.687], [6.598, 0.338, 24.684], [6.861, 2.097, 20.585], [6.601, 3.837, 24.693], [1.347, 0.336, 24.684], [9.755, 7.117, 16.249], [2.642, 9.078, 24.315], [2.28, 7.692, 15.119], [6.485, 5.425, 20.481], [9.368, 2.085, 22.924], [3.452, 2.978, 17.528], [3.223, 9.232, 20.305], [2.638, 2.293, 14.979], [9.039, 7.337, 24.736], [6.646, 5.584, 22.732], [4.003, 3.512, 19.414], [5.325, 3.717, 21.116], [6.643, 9.087, 22.726], [0.873, 5.598, 20.512], [0.195, 2.548, 18.951], [4.894, 5.42, 19.221], [5.473, 7.231, 21.056], [6.647, 2.094, 22.73], [0.016, 7.386, 21.128], [10.397, 3.899, 17.465], [1.395, 5.582, 22.732], [2.645, 2.081, 24.318], [6.599, 7.338, 24.685], [4.165, 7.488, 19.405], [8.159, 0.743, 20.039], [7.894, 9.084, 24.31], [4.115, 9.08, 22.924], [-0.019, 0.335, 23.21], [7.895, 2.083, 24.314], [8.651, 4.475, 16.621], [7.895, 5.584, 24.317], [2.643, 5.579, 24.319], [-0.02, 7.334, 23.211], [3.788, 7.331, 24.742], [4.309, 0.216, 19.52], [3.793, 3.83, 24.744], [5.016, 4.656, 16.116], [5.229, 7.332, 23.214], [0.511, 0.335, 20.888], [4.117, 5.582, 22.931], [3.11, 4.019, 15.806], [1.346, 7.331, 24.687], [-0.016, 3.835, 23.214], [3.137, 1.786, 20.217], [1.268, 8.91, 20.513], [9.039, 0.332, 24.735], [9.366, 9.086, 22.918], [0.051, 2.2, 16.427], [3.787, 0.326, 24.737], [1.397, 2.091, 22.731], [7.475, 3.815, 19.69], [0.027, 3.858, 21.198], [5.626, 0.419, 21.105], [3.515, 0.947, 16.226], [5.234, 3.834, 23.218], [8.284, 9.097, 17.938], [1.232, 2.287, 20.622], [1.598, 10.259, 15.752], [4.12, 2.084, 22.93], [1.393, 9.082, 22.728], [9.043, 3.832, 24.738], [5.229, 0.332, 23.212], [7.613, 6.717, 19.407], [8.201, 7.218, 17.522], [1.35, 3.834, 24.692], [5.434, 9.086, 18.951], [9.367, 5.584, 22.928], [2.987, 6.209, 11.822], [6.694, 7.551, 16.38], [2.056, 9.883, 13.316], [9.788, 0.476, 18.182], [2.29, 4.168, 20.112], [5.431, 1.392, 16.034], [0.38, 1.38, 14.441], [6.62, 3.026, 17.056], [7.28, 9.044, 20.388], [4.706, 6.865, 15.582], [1.345, 4.872, 16.393], [2.251, 6.982, 19.897], [7.959, 1.244, 16.865], [1.321, 7.24, 17.321], [5.55, 2.027, 18.979], [3.589, 7.278, 17.533], [4.022, 9.713, 15.178], [0.619, 8.965, 18.661], [9.407, 5.542, 14.689], [6.926, 10.086, 15.795]]}, "run_times": ["melt and quench of 2 cells with the learned potential PET-MAD, 64 runs (164 atoms): 2,066 to 4,894 s each on 4 vCPUs (AMD EPYC, Intel Xeon).", "r²SCAN relaxation in VASP, 127 runs (164 atoms): 2,316 to 6,812 s each on 16 vCPUs (AMD EPYC, Intel Xeon).", "HSE06 single point in VASP, 4 runs (164 atoms): 1,960 to 2,099 s each on 16 vCPUs (AMD EPYC)."]}